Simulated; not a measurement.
{"formula": "KTaP2O6(P2O7)", "space_group": "P2_12_12_1", "property": "effective masses", "method": {"name": "r²SCAN without spin–orbit coupling or phonons, as the bare bands' conductivity masses, averaged over each edge's carriers at 300 K", "program": "The DFT code and BoltzTraP2 26.3.1"}, "notes": ["A carrier's mass is the harmonic mean over directions.", "The distance to the next band is the least at one k-point, among the states within 0.1 eV of the edge.", "A density-of-states mass gives the effective density of states at 300 K, and can lie under the conductivity mass where a band isn't parabolic.", "Spin–orbit coupling on its heavy atoms can change the masses markedly.", "Values are capped at 50 mₑ. A heavier mass is only rough, and the interpolation's noise can make it far too light.", "Coordinates of k are in the reciprocal axes of the conventional cell.", "The remaining notes are on the crystal's structure and ground state.", "In a wide-gap oxide of Ti, V, Nb, Ta, Mo or W, the gap in r²SCAN is typically 0 to 15% below the measured edge of absorption, by our tests.", "With spin–orbit coupling a gap in r²SCAN is usually too narrow, so it needn't be nearer the real one than the gap without."], "caution": "Some of these results are doubtful; see the notes after them.", "structure": {"cell": {"a": 7.072, "b": 8.453, "c": 17.972}, "sites": [["K", "4a", 0.2402, 0.2006, 0.024], ["Ta", "4a", 0.2273, 0.7812, 0.7906], ["P", "4a", 0.0587, 0.7868, 0.073], ["P", "4a", 0.0803, 0.3921, 0.5729], ["P", "4a", 0.0992, 0.8418, 0.3207], ["P", "4a", 0.0984, 0.4005, 0.8344], ["O", "4a", 0.0083, 0.2688, 0.5119], ["O", "4a", 0.0052, 0.8328, 0.8542], ["O", "4a", 0.042, 0.557, 0.5543], ["O", "4a", 0.0523, 0.8414, 0.4], ["O", "4a", 0.0683, 0.3005, 0.2317], ["O", "4a", 0.0833, 0.8321, 0.7022], ["O", "4a", 0.0989, 0.399, 0.9158], ["O", "4a", 0.1168, 0.2394, 0.3828], ["O", "4a", 0.1346, 0.563, 0.7976], ["O", "4a", 0.15, 0.9361, 0.0919], ["O", "4a", 0.185, 0.9974, 0.2905], ["O", "4a", 0.1978, 0.6384, 0.0787], ["O", "4a", 0.2436, 0.7075, 0.2961]], "relaxed_in": "r²SCAN", "starting_structure": "a calculated one from the Materials Project"}, "values": {"electron_mass_mₑ": 9.2, "electron_masses_by_direction_mₑ": {"along b": 4.1, "along a": 13, "along c": "over 50"}, "electron_density_of_states_mass_mₑ": 10, "effective_density_of_conduction_states_at_300_K_per_cm3": 8.4e+20, "conduction_bottom_at": "Γ", "distance_to_the_next_conduction_band_eV": 0.0, "hole_mass_mₑ": 19, "hole_masses_by_direction_mₑ": {"along b": 7.8, "along a": "over 50", "along c": "over 50"}, "hole_density_of_states_mass_mₑ": 16, "effective_density_of_valence_states_at_300_K_per_cm3": 1.5e+21, "valence_top_at": "Γ", "distance_to_the_next_valence_band_eV": 0.0}, "ground_state": {"method": "r²SCAN", "program": "dft", "energy_above_hull_meV_per_atom": 0, "magnetic_order": "none"}, "notes_on_the_results": {"notes": ["Electrons, whose edge lies at Γ: 4.11 mₑ along b, 12.6 along a and 220 along c, with a harmonic mean of 9.18. Their density-of-states mass, with all bands and valleys, is 10.4 mₑ. Two bands meet at the edge, to within 5 meV.", "Holes, whose edge lies at Γ: 7.76 mₑ along b, 60 along a and 120 along c, with a harmonic mean of 19.5. Their density-of-states mass, with all bands and valleys, is 15.6 mₑ. At the edge's own wavevector, the next band lies 0.02 eV lower. Among the states within 0.1 eV of the edge, that vertical distance falls to zero.", "With spin–orbit coupling the valence top is at a point near k = (0, 0, 0.17), so the holes' masses may differ from these.", "The remaining notes are on the crystal's structure and ground state.", "The ground state's band edges weren't searched for again with spin–orbit coupling, so its gap with that may be too wide."], "on_the_method": {"known_error": "We have no test on bands as narrow as its electrons' and holes', whose masses depend strongly on the functional, and whose real carriers often hop as small polarons."}}, "run_times": {"this_property": ["r²SCAN single point with band energies, 6 runs (76 atoms, 8 k-points): from 8 s (bands at 1 k-point) to 16 min (bands at 320 k-points) on 16 vCPUs, summing to 35 min.", "BoltzTraP2, band interpolation and Boltzmann transport (76 atoms, 36 bands, 96 irreducible k-points): 6 s on 4 vCPUs (AMD EPYC).", "Together these used 9.4 vCPU-hours."]}}